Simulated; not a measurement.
{"formula": "LaMgPd6", "space_group": "P4/mmm", "property": "orbital make-up of the electronic states", "method": {"name": "r²SCAN, with Löwdin's projections of the states", "program": "our DFT code", "known_error": "In our tests on 61 crystals, our DFT code and VASP agreed within 0.05 eV on a centre and 1 point on a share nine times in ten, but another choice of orbitals often changes a share by 10 to 60% of itself, and typically moves a centre by 0.1 eV, or by 0.3 for an early metal's d and 0.7 for a metal's p."}, "notes": ["Our DFT code projects the states on free atoms' orbitals, made orthogonal by Löwdin's method, and our own script averages over energy, so counts and shares are approximate.", "A shell's centre is the mean energy of the middle 80% of its filled states, over all its element's atoms, and its marks are the means around their 10% and 90% points. Its count includes its share of the bonds, so a formally empty shell has one too.", "Energies are from the Fermi level, and states are counted down to −12 eV, or −17 for La 5d. A shell may have gaps between its marks, so its centre is a mean and needn't be a level. Weight in a distant band can pull a mark far out, and the centre too.", "Densities of states are of both spins, and are converged to about 5%, except beside narrow peaks and in dips. Those at the Fermi level are averaged over about 0.1 eV, so beside a steep edge they take in its tail.", "The rest of the states lies in shells that aren't named, such as most elements' outer s, or in no orbital, as between the atoms. Most metals' empty p shells aren't projected on, so their neighbours' counts and shares take in part of that weight.", "The d shell of La is wide enough to take in part of the neighbours' states, so its weight in the filled states and at the Fermi level can be too high.", "The f shell of La is empty in the free atom, so its count is mixed in from other states, and its weight in the filled states and at the Fermi level depends much on the projection."], "structure": {"cell": {"a": 4.133, "c": 7.93}, "sites": [["La", "1a", 0, 0, 0], ["Mg", "1b", 0, 0, 0.5], ["Pd", "1c", 0.5, 0.5, 0], ["Pd", "1d", 0.5, 0.5, 0.5], ["Pd", "4i", 0, 0.5, 0.269]], "relaxed_in": "r²SCAN", "starting_structure": "a calculated one from the Alexandria database"}, "values": {"filled_shells": {"La 5d": {"electrons_per_atom": 2.2, "centre_eV": -2.87, "lower_mark_eV": -4.4, "upper_mark_eV": -0.8}, "La 4f": {"electrons_per_atom": 0.3, "centre_eV": -2.25, "lower_mark_eV": -3.7, "upper_mark_eV": -0.8}, "Pd 4d": {"electrons_per_atom": 9.4, "centre_eV": -2.44, "lower_mark_eV": -4.0, "upper_mark_eV": -0.8}}, "states_at_the_fermi_level_per_eV_per_atom": 0.7, "mean_states_per_eV_per_atom_in_ranges_from_the_fermi_level": {"−1.5 to 0 eV": 1.28, "−0.3 to 0 eV": 0.99, "0 to 0.3 eV": 0.43, "0 to 1.5 eV": 0.22}, "shares_at_the_fermi_level_percent": {"Pd 4d": 64, "La 5d": 11, "La 4f": 1, "the rest": 24}, "states_at_the_fermi_level_per_eV_per_atom_of_its_element": {"La 5d": 0.64, "La 4f": 0.032, "Pd 4d": 0.6}}, "ground_state": {"method": "r²SCAN", "program": "our DFT code", "energy_above_hull_meV_per_atom": 25, "magnetic_order": "none"}, "notes_on_the_results": {"notes": ["Within 1.5 eV of the Fermi level the density of states, per eV and atom and averaged over about 0.1 eV, is highest (2.26) at the lower end of that range. Within 1.5 eV of the Fermi level it is lowest (0.14) at +1.25 eV."]}, "run_times": {"this_property": ["Our DFT code, r²SCAN single point with density of states (8 atoms, 405 k-points, 2,304-point k-mesh for the density of states): 19 s on 16 vCPUs (AMD EPYC)."]}}